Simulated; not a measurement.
{"formula": "Ag2CdGeS4", "space_group": "Pmn2_1", "property": "quasiparticle band gap", "method": {"name": "G₀W₀ from r²SCAN with the DFT code's correction for the incomplete basis, without phonons or spin–orbit coupling, but for the values that name the coupling", "program": "The DFT code, with the basis correction from", "known_error": "In our tests on 29 compounds of Ag, G₀W₀ from r²SCAN with the basis correction and the self-energy's diagonal alone missed 16 measured band gaps by 0.2 eV on average (by 7% in the median) and by 0.4 at worst, and was too wide in 4 and too narrow in 12. It lay from 0.27 eV below to 0.70 eV above the 13 measured optical gaps, which excitons can lower, and differed from them by 9% in the median. Spin–orbit coupling was included in those tests."}, "notes": ["For the gap with spin–orbit coupling, each band edge is moved as the coupling moves it in r²SCAN.", "Excitons absorb light below this gap: by some tens of meV in a covalent semiconductor, by up to several tenths of an eV in an oxide, and by 1 to 4 eV where molecular ions or separate groups, such as NO₂⁻ or VO₄³⁻, hold them."], "structure": {"cell": {"a": 7.79, "b": 7.096, "c": 6.656}, "sites": [["Ag", "4b", 0.242, 0.1725, 0], ["Cd", "2a", 0, 0.3583, 0.4812], ["Ge", "2a", 0, 0.6734, 0.9847], ["S", "2a", 0, 0.3809, 0.8657], ["S", "2a", 0, 0.68, 0.319], ["S", "4b", 0.2317, 0.8308, 0.8778]], "relaxed_in": "r²SCAN", "starting_structure": "a calculated one from the Materials Project"}, "values": {"band_gap_eV": 2.03, "gap_type": "direct", "valence_top_at": "Γ", "conduction_bottom_at": "Γ", "least_direct_gap_eV": 2.03, "numerical_error_eV": 0.25, "quasiparticle_weight_at_valence_top": 0.76, "quasiparticle_weight_at_conduction_bottom": 0.79, "gap_between_the_same_states_in_r²SCAN_eV": 1.08, "gap_between_the_same_states_with_bare_exchange_eV": 7.9, "band_gap_with_spin_orbit_eV": 2.02, "least_direct_gap_with_spin_orbit_eV": 2.02}, "measured": ["Measured on CdAg2GeS4 (Pna21): band gap 2.32 eV (UV/vis/NIR diffuse reflectance).", "Measured on Ag2CdGeS4 (orthorhombic, Pna2_1, Pna21): band gap 2.32 eV."], "ground_state": {"method": "r²SCAN", "program": "dft", "energy_above_hull_meV_per_atom": 0, "band_gap_eV": 1.08, "magnetic_order": "none"}, "notes_on_the_results": {"notes": ["On 32 k-points, with the screening and the empty bands cut off at 100 eV, G₀W₀'s gap is an unconverged 1.68 eV between the final edge states. Extrapolating the mesh, from 16 and 32 points, changes that by +0.03 eV. The DFT code's own correction for the incomplete basis, taken from two further runs on that finer mesh, one without it and one with it and with the program's own choice of bands and screening cutoff, changes it by +0.31 eV. The numerical error is about ±0.25 eV, mostly from the basis. The basis's share of that error isn't measured for this crystal, but is taken as 40% of the correction, and at least 0.25 eV.", "The compact d levels of Ag converge very slowly with the basis in GW, so where they form a band edge, the gap rests on the DFT code's correction for that basis, and may be off by a few tenths of an eV.", "Spin–orbit coupling changes r²SCAN's gap by under 0.02 eV.", "As is usual, this G₀W₀ takes only the self-energy's diagonal, and linearises the quasiparticle equation. The weights Z are from the runs without the basis correction.", "The DFT code gives the quasiparticle levels and their correction for the basis, and our own scripts extrapolate them in k-points and interpolate them onto a denser mesh of k-points."]}, "run_times": {"this_property": ["G₀W₀@r²SCAN quasiparticle energies with their ground state, 2 runs (16 atoms, 931 bands, 100 eV screening cutoff): 38 s (16 k-points) and 78 s (32 k-points) on 16 vCPUs (AMD EPYC).", "r²SCAN single point with band energies (16 atoms, 36 k-points, bands at 7 k-points): 27 s on 4 vCPUs (Intel Xeon).", "G₀W₀@r²SCAN quasiparticle energies without the basis correction, with their ground state (16 atoms, 32 k-points, 931 bands, 100 eV screening cutoff): 9.4 min on 4 vCPUs (Intel Xeon).", "G₀W₀@r²SCAN quasiparticle energies with the basis correction, with their ground state (16 atoms, 32 k-points, 562 bands, 100 eV screening cutoff): 8.2 min on 4 vCPUs (Intel Xeon).", "r²SCAN+SOC single point with band energies (16 atoms, 36 k-points, with a search for the band edges over many further k-points): 36 s on 16 vCPUs (AMD EPYC).", "Together these used 1.9 vCPU-hours."]}}